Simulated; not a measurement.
{"title": "Infrared bands before and after a step. GeH₄(g) → GeH₃* + H*, at two bonded surface atoms (bare Si and bare Si) on otherwise H-covered Si(110)", "sort": "dissociative adsorption", "process": "epitaxy on Si from the vapour, or its doping, pretreatment or contamination", "equation": "GeH₄(g) → GeH₃* + H*", "surface": "H-covered Si(110): unreconstructed. Each dangling bond bears H, except at the reacting site. The site is two bonded surface atoms (Si and Si), which are bare. What it costs to uncover a site isn't counted. In the equation, * marks a group on the surface.", "molecules": ["germane"], "series": [{"series": "dissociative adsorption, as the reaction changes (crystal: Si; face: (110); cover of the other sites: H; at two bonded surface atoms (bare Si and bare Si))", "what_changes": "the reaction", "here": "GeH₄(g) → GeH₃* + H*"}, {"series": "dissociative adsorption, as the face changes (reaction: GeH₄(g) → GeH₃* + H*; crystal: Si; cover of the other sites: H)", "what_changes": "the face", "here": "(110), at two bonded surface atoms (bare Si and bare Si)"}, {"series": "dissociative adsorption, as the crystal changes (reaction: GeH₄(g) → GeH₃* + H*; face: (110); cover of the other sites: H; site: two bonded surface atoms)", "what_changes": "the crystal", "here": "Si, at two bonded surface atoms (bare Si and bare Si)"}, {"series": "dissociative adsorption, as the site changes (reaction: GeH₄(g) → GeH₃* + H*; crystal: Si; face: (110); cover of the other sites: H)", "what_changes": "the site", "here": "at two bonded surface atoms (bare Si and bare Si)"}, {"series": "dissociative adsorption, as the site's atoms change (reaction: GeH₄(g) → GeH₃* + H*; crystal: Si; face: (110); cover of the other sites: H; site: two bonded surface atoms)", "what_changes": "the site's atoms", "here": "at two bonded surface atoms (bare Si and bare Si)"}], "method": {"structures": "The slab has 5 atomic layers, and was built at the bulk's r²SCAN+rVV10 lattice constants. Its lowest layer is held, as is the underside's ending of H. The top's reconstruction and cover were chosen, and weren't tested against others. A learned potential (or in a few steps a rule) proposed the step's product, and r²SCAN+rVV10 in our DFT code relaxed it and the surface before the step. Lower forms may exist. The periodic cell is 11.53 by 10.87 Å at 90°, with about 10 Å of vacuum along z. For this record each method relaxed all but the 24 held atoms again, in that same cell, by our quasi-Newton optimiser on VASP's forces, to 0.015 eV/Å unless a doubt says otherwise.", "dft": "Plane-wave PAW DFT in VASP 6.6.1, with a cutoff of 520 eV, a 2×2 mesh of k-points shifted from Γ by 0.5 and 0.5 of a step, Gaussian smearing of 0.02 eV, a dipole correction, and no spin unless a note says so. A value is r²SCAN+rVV10's unless it names another method.", "vibrations": "Each method's force constants are from central differences of its forces, at ±0.03 Å, or ±0.015 Å for an H on C, N, O, F or another H. Only the atoms whose positions are listed move: the added and the reacting groups, some other groups whose bond to H the step stretches, shortens or turns, and some of the atoms that hold them. The others are held in place, and atoms that a translation of the slab relates share their constants.", "bands": "A band gathers nearby modes with one assignment, and gives their summed intensity and their mean wavenumber, weighted by the intensities of r²SCAN+rVV10's modes. Another method's modes, and those with every moving H replaced by D, are matched by overlap, and left out where that is poor. Modes under 300 cm⁻¹ aren't given, nor the slab's own, nor most that are dark because like groups move out of phase. A band's coupling is the kinetic energy that the held neighbours would have as free masses, as a share of its own. It's stated from 4%, where the band is less sure, and the band is left out from 8%, or from 30% for a ligand's own motion. Some that are given still lie among the slab's own phonons, and would mix with them.", "assignments": "Our code makes the assignments, by each bond's share of the potential energy and the bends' kinetic energies. Shares are rough for bends, and for bonds in a ring or a bridge, so a name with a share under half is unsure too. “On” lists a group's bonded neighbours, and a dash says nothing of a bond's order. Symmetric and antisymmetric compare a bridge's bonds to like atoms, and otherwise the like bonds of the atom that is named first. A force constant is the Cartesian one between the bond's two atoms, along the bond, and not a valence one.", "intensities": "An intensity is the usual double-harmonic one, per mole of cells, for only the named directions of the field. The normal one is from the slope of the whole cell's dipole, so it includes the slab's screening, and is that for a field in the vacuum. That slope is found from the forces in fields of ±0.1 V/Å. The in-plane one sums both directions, from PBEsol's Born charges by perturbation theory, with no dipole correction. These are rough on so few k-points, and what their sum misses zero by is taken off the slab's own heavy atoms. ", "anharmonicity": "“With anharmonicity” is an estimate for stretches of H, which takes each bond as a Morse oscillator whose exponent is from DFT's forces at ±0.06 Å, with one exponent for all of a carbon's H. It's rough for hydrogen-bonded groups."}, "known_errors": ["Against 31 measured bands of groups on semiconductors, r²SCAN+rVV10's wavenumbers (with anharmonicity for stretches of H, and otherwise harmonic) are a median 0.6% off, or 12 cm⁻¹, with 12 too high. 30 are within 6%, and the worst is 7% off. Of 23 differences of 20 cm⁻¹ or more between like bands, 23 have the right sign, and their median error is 30%. That passed our marks, which were a median of 2.5%, nine in ten within 6%, four signs in five, and differences to 50%.", "Intensities weren't checked on surfaces. In 21 measured bands of 8 small gases, r²SCAN+rVV10's are a median 18% off, and lie between 0.7 and 1.6 times the measured ones, which are themselves unsure by 10 to 20%.", "On 10 structures, letting one more shell of atoms move moved the bands above 1200 cm⁻¹ by a median of under 0.1% (at most 0.9%), and moved or split the lower ones by a median 0.7% (at most 7.4%). The former's intensities of over 10 km/mol changed by a median of under 1% (at most 87%).", "On 10 structures, a cutoff of 800 eV with finer grids (or on a metal a finer k-mesh and semicore shells) moved the bands above 1200 cm⁻¹ by a median 0.4% (at most 0.9%), and moved or split the lower ones by a median 0.2% (at most 2.1%). The former's intensities of over 10 km/mol changed by a median 3% (at most 25%).", "Wavenumbers are unscaled, and are for this one structure at rest, with its periodic images moving in phase. Overtones, Fermi resonances, line widths, temperature, other conformers and sites, and coupling to groups that are held are all left out."], "after_the_step": {"moving_atoms": "GeSi₂H₄", "modes_given": "11 of 21", "bands": [{"assignment": "Ge–H stretch of GeH₃ on Si", "at": "Ge83", "modes": 1, "harmonic_per_cm": {"r²SCAN+rVV10": 2168, "rev-vdW-DF2": 2089, "PBEsol": 2100}, "with_anharmonicity_per_cm": 2090, "harmonic_with_D_per_cm": 1544, "normal_intensity_km_per_mol": {"r²SCAN+rVV10": 0.0, "rev-vdW-DF2": 0.0, "PBEsol": 0.1}, "in_plane_intensity_km_per_mol": {"PBEsol": 250}, "bond_Å": {"r²SCAN+rVV10": 1.524, "rev-vdW-DF2": 1.536, "PBEsol": 1.533}, "force_constant_eV_per_Å2": 16.1}, {"assignment": "Si–H stretch of SiH on three Si", "at": "Si5", "modes": 1, "harmonic_per_cm": {"r²SCAN+rVV10": 2143, "rev-vdW-DF2": 2066, "PBEsol": 2079}, "with_anharmonicity_per_cm": 2063, "harmonic_with_D_per_cm": 1541, "bond_Å": {"r²SCAN+rVV10": 1.495, "rev-vdW-DF2": 1.509, "PBEsol": 1.509}, "force_constant_eV_per_Å2": 15.8}, {"assignment": "antisymmetric Ge–H stretch of GeH₃ on Si", "at": "Ge83", "modes": 1, "harmonic_per_cm": {"r²SCAN+rVV10": 2128, "rev-vdW-DF2": 2051, "PBEsol": 2071}, "with_anharmonicity_per_cm": 2050, "harmonic_with_D_per_cm": 1517, "normal_intensity_km_per_mol": {"r²SCAN+rVV10": 0.0, "rev-vdW-DF2": 0.2, "PBEsol": 1.0}, "in_plane_intensity_km_per_mol": {"PBEsol": 180}, "bond_Å": {"r²SCAN+rVV10": 1.532, "rev-vdW-DF2": 1.545, "PBEsol": 1.539}, "force_constant_eV_per_Å2": 15.5}, {"assignment": "symmetric Ge–H stretch of GeH₃ on Si", "at": "Ge83", "modes": 1, "harmonic_per_cm": {"r²SCAN+rVV10": 2113, "rev-vdW-DF2": 2032, "PBEsol": 2052}, "with_anharmonicity_per_cm": 2036, "harmonic_with_D_per_cm": 1499, "normal_intensity_km_per_mol": {"r²SCAN+rVV10": 41, "rev-vdW-DF2": 40, "PBEsol": 34}, "in_plane_intensity_km_per_mol": {"PBEsol": 1.6}, "bond_Å": {"r²SCAN+rVV10": 1.532, "rev-vdW-DF2": 1.545, "PBEsol": 1.539}, "force_constant_eV_per_Å2": 15.5}, {"assignment": "antisymmetric deformation of GeH₃ on Si", "at": "Ge83", "modes": 2, "harmonic_per_cm": {"r²SCAN+rVV10": 879, "rev-vdW-DF2": 846, "PBEsol": 836}, "harmonic_with_D_per_cm": 625}, {"assignment": "umbrella of GeH₃ on Si", "at": "Ge83", "modes": 1, "harmonic_per_cm": {"r²SCAN+rVV10": 785, "rev-vdW-DF2": 757, "PBEsol": 739}, "harmonic_with_D_per_cm": 563}, {"assignment": "bend of SiH on three Si", "at": "Si5", "modes": 2, "harmonic_per_cm": {"r²SCAN+rVV10": 631, "rev-vdW-DF2": 611, "PBEsol": 594}, "range_per_cm": [625, 636], "harmonic_with_D_per_cm": 482, "normal_intensity_km_per_mol": {"r²SCAN+rVV10": 1.5, "rev-vdW-DF2": 1.4, "PBEsol": 1.1}}, {"assignment": "rock of GeH₃ on Si", "at": "Ge83", "share_percent": 65, "mixed_with": "motion of the slab's own bonds (33%)", "modes": 2, "harmonic_per_cm": {"r²SCAN+rVV10": 488, "rev-vdW-DF2": 470, "PBEsol": 464}, "range_per_cm": [480, 496], "normal_intensity_km_per_mol": {"r²SCAN+rVV10": 1.2, "rev-vdW-DF2": 1.2, "PBEsol": 1.0}}], "strongest_left_out_for_their_coupling": ["Si–Ge stretch of GeH₃ on Si"], "agreement": "rev-vdW-DF2's wavenumbers lie a mean 3.6% below r²SCAN+rVV10's, and it agrees on the order of 7 of 7 pairs of bands 20 to 200 cm⁻¹ apart. PBEsol's wavenumbers lie a mean 4.2% below r²SCAN+rVV10's, and it agrees on the order of 7 of 7 pairs of bands 20 to 200 cm⁻¹ apart.", "positions_Å": "Si2 3.85 1.37 13.65; Si5 5.76 2.72 13.60; Ge83 3.93 0.40 15.83; H84 5.76 3.58 14.83; H85 2.87 1.11 16.69; H86 3.68 -1.10 15.92; H87 5.30 0.69 16.44"}, "difference_spectrum": {"about": "r²SCAN+rVV10's harmonic spectrum of the moving groups alone, after the step less before, for a field along the normal, with Gaussian lines 20 cm⁻¹ wide at half height. These are its largest peaks above 950 cm⁻¹ that come from the bands given, each as the km/mol of one line of the same height. A band that only shifts makes a loss beside a gain, though one of the two can be too low or too weak to be listed. Gases aren't included. Nor are any groups that were held, whose intensities can change by as much or more, as an adsorbate screens or turns them.", "peaks": [{"per_cm": 2143, "mostly": "Si–H stretch of SiH on three Si"}, {"per_cm": 2113, "gain": 41, "mostly": "symmetric Ge–H stretch of GeH₃ on Si"}]}, "notes": ["No bands were calculated before the step, where the reacting site has only bare atoms."], "run_times": ["r²SCAN+rVV10 relaxation in VASP, after a rough warm-up in PBEsol (87 atoms): 598 s on 32 vCPUs (AMD EPYC).", "r²SCAN+rVV10 force constants and dipole derivatives by finite differences in VASP, after a rough warm-up in PBEsol, 2 runs (87 atoms): 3,806 to 4,402 s each on 32 vCPUs (AMD EPYC).", "r²SCAN+rVV10 forces in two fields along the normal in VASP, after a rough warm-up in PBEsol (87 atoms): 309 s on 32 vCPUs (AMD EPYC).", "rev-vdW-DF2 relaxation in VASP, after a rough warm-up in PBEsol (87 atoms): 685 s on 16 vCPUs (AMD EPYC).", "rev-vdW-DF2 force constants and dipole derivatives by finite differences in VASP, after a rough warm-up in PBEsol (87 atoms): 7,669 s on 16 vCPUs (AMD EPYC).", "rev-vdW-DF2 forces in two fields along the normal in VASP, after a rough warm-up in PBEsol (87 atoms): 593 s on 16 vCPUs (AMD EPYC).", "PBEsol relaxation in VASP, after a rough warm-up in PBEsol (87 atoms): 308 s on 16 vCPUs (AMD EPYC).", "PBEsol force constants and dipole derivatives by finite differences in VASP, after a rough warm-up in PBEsol (87 atoms): 4,414 s on 16 vCPUs (AMD EPYC).", "PBEsol Born charges by perturbation theory in VASP, after a rough warm-up in PBEsol (87 atoms): 1,732 s on 16 vCPUs (AMD EPYC).", "PBEsol forces in two fields along the normal in VASP, after a rough warm-up in PBEsol (87 atoms): 340 s on 16 vCPUs (AMD EPYC)."]}